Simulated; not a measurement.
{"formula": "Ac2PuN4", "space_group": "I4/mmm", "property": "Bader charges", "method": {"name": "r²SCAN, with Bader's analysis of the density", "program": "our DFT code", "known_error": "In our tests on over 100 crystals, our DFT code's and VASP's mean charges of an element differed by 0.01 e in the median, and by about 0.3 e at most, in perchlorates, where our DFT code's match a calculation with all the electrons."}, "notes": ["Sites are numbered by element in the order of the structure's list, and are given only where an element's atoms differ by 0.05 e or more.", "A Bader charge is not an oxidation state: in a salt it's usually smaller, and in an alloy it also counts how the atoms share the space.", "Our own script averages the atoms' charges, and gives any maximum of the density on a bond between two like atoms of a non-metal or metalloid to those atoms.", "Electrons between the atoms, as in an electride, count as an atom's unless the density has a maximum there.", "The values leave out spin–orbit coupling.", "The remaining notes are on the crystal's structure and ground state.", "A partly filled 5f shell has several states in r²SCAN, and a calculation can end in one that is up to 0.1 eV per atom above the lowest, with another gap and another ranking of the magnetic orders. In our tests, r²SCAN's volumes for metals with moments on plutonium ran from 6% too small to 10% too large.", "The ground state's moments on plutonium are the spins alone, without the orbital moments that spin–orbit coupling brings. The real moments on plutonium, and their order, may be quite different, and in many such metals they vanish.", "DFT can miss strong correlation in the 5f bands of plutonium, so the real states at the Fermi level may be quite different.", "r²SCAN can give a metal moments that are too large, or that the real one lacks, and can choose the wrong order."], "structure": {"cell": {"a": 4.246, "c": 13.356}, "sites": [["Ac", "4e", 0, 0, 0.3539], ["Pu", "2a", 0, 0, 0], ["N", "4c", 0, 0.5, 0], ["N", "4e", 0, 0, 0.1633]], "relaxed_in": "r²SCAN", "starting_structure": "a calculated one from the Alexandria database"}, "values": {"mean_charges_e": {"Ac": 2.05, "Pu": 2.13, "N": -1.56}, "charges_of_unlike_sites_e": {"N1": -1.47, "N2": -1.64}, "mean_basin_volumes_Å3": {"Ac": 23.0, "Pu": 13.8, "N": 15.1}}, "ground_state": {"method": "r²SCAN", "program": "our DFT code", "energy_above_hull_meV_per_atom": 4, "magnetic_order": "ferromagnetic"}, "notes_on_the_results": {"notes": ["The remaining notes are on the crystal's structure and ground state.", "Spin–orbit coupling takes the ground state's density of states at the Fermi level from 0.27 to 0.44 per eV per atom."]}, "run_times": {"this_property": ["Our DFT code, r²SCAN single point with Bader charges (7 atoms, 800 k-points, spin-polarised): 25 s on 4 vCPUs (AMD EPYC)."]}}